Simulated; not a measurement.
{"material": "Zr3Cu4Si2", "space_group": "P-62m (189)", "method": "Plane-wave PAW DFT in our DFT code, on a perfect, fully ordered crystal, which may really be disordered, or stable only at another pressure or temperature. The main method, r²SCAN, relaxed it at 0 K within its space group, and searched its primitive cell for a lower electronic or magnetic state. Its Fermi surface is in r²SCAN, PBEsol, LAK (the meta-GGA of Lebeda, Aschebrock and Kümmel), HSE06 and r²SCAN with spin–orbit coupling, all from that structure and any moments, with no further search. Spin–orbit coupling is left out unless it's named. The interpolated bands were cut into sheets at a row of energies, for a thermal mean at 295 K, and Chambers's formula was summed over the electrons' semiclassical orbits on them, without magnetic breakdown. Except in any section on phonons, the scattering isn't calculated. Every state is assumed to have either the same mean free path λ or the same relaxation time, whose size then cancels from the weak-field Hall coefficient. In r²SCAN with spin–orbit coupling the sheets are the program's coarser ones, since the run with the usual ones failed. The Hall tensors for assumed scattering in r²SCAN with spin–orbit coupling, at 295 K, and any bands' parts of them, come instead from further runs, in which our own code summed the weak-field limit of Chambers's formula over the sheets' triangles, with no orbits. Those sheets were cut at the usual accuracy.", "definitions": "The Hall tensor R is that of E = (R B) × J, and is negative for electrons. Its mean is a third of its trace. The Hall density is 1/|eR|, from that mean, and counts the carriers only for a single round pocket. ρλ is the resistivity times an equal path, and its mean is that of the mean conductivity. The Hall mobility is the size of the mean R over the mean resistivity, so in an anisotropic metal it mixes directions. It's left out where the anisotropy is extreme, or puts it above the mobility for every choice of axes. The ballistic conductance is per area of the named plane. x lies along a, y in the plane of a and b, and z at right angles to both.", "tests": "Our tests, as shares of a Hall tensor's largest component (or of 0.5e-10 m³/C, if that is more), for assumed scattering: in the main method, finer meshes and sheets moved about 4,000 metals' tensors at 0 K by a median 0.3%, about one in 100 by over 10%, and the worst by 56%. Our own sum over the triangles stands in for the orbits where the usual sheets failed, where ρλ differs over tenfold between directions, or where the tensors at 0 and 295 K lie very far apart. In PBEsol, VASP with BoltzTraP2 repeated 131 cells of up to 8 atoms within a median 2.5% for equal paths and 5% for equal times, though a tenth were over about 20% off, and the worst 73%. The finer settings moved the mean transverse magnetoresistance at 100 T nm by a median 0.3% of itself and up to 20%, where it's over 0.001%. HSE06's k-mesh is twice as coarse as the others', and neither it nor the phonons' meshes were tested.", "lab_check": "Our Hall coefficients missed their lab check, which was fixed beforehand for equal paths. In 15 nonmagnetic compounds at room temperature, two of them silicides and none an aluminide, the main method's differed from the measured ones by a median 59%, with one sign wrong, and 5 of 14 elements' signs were wrong too. For equal times the compounds' differed by 57%, with no sign wrong. With the phonons' own scattering they differed by 39%, with no sign wrong, in the 14 that gave a value. Most of the measurements are of films or were read off figures, and three doubtful ones were left out. Other studies of three of our worst misses, which we looked for only afterwards, differ from those used by up to tenfold and lie nearer to ours, so these figures may overstate our errors up to twofold.", "doubts": ["Some of these results are doubtful; see the notes after them."], "with_the_phonons'_scattering": "Its phonons weren't calculated, so its stability is unchecked too.", "Hall_coefficient_at_295_K_for_assumed_scattering_1e-10_m3_C": {"r²SCAN": {"equal_mean_free_paths": {"field along a": -9.25, "field along c": -2.77, "mean": -7.09}, "equal_relaxation_times": {"field along a": -2.83, "field along c": 1.51, "mean": -1.38}}, "PBEsol": {"equal_mean_free_paths": {"field along a": -10.6, "field along c": -1.83, "mean": -7.69}, "equal_relaxation_times": {"field along a": -3.31, "field along c": 1.72, "mean": -1.63}}, "LAK": {"equal_mean_free_paths": {"field along a": -7.61, "field along c": -1.12, "mean": -5.45}, "equal_relaxation_times": {"field along a": -1.5, "field along c": 3.17, "mean": 0.06}}, "HSE06": {"equal_mean_free_paths": {"field along a": -10.3, "field along c": -3.22, "mean": -7.92}, "equal_relaxation_times": {"field along a": -2.5, "field along c": 1.06, "mean": -1.31}}, "r²SCAN with spin–orbit coupling": {"equal_mean_free_paths": {"field along a": -9.34, "field along c": -2.55, "mean": -7.07}, "equal_relaxation_times": {"field along a": -2.77, "field along c": 1.57, "mean": -1.33}}}, "its_mean_for_equal_paths": {"sign": "All 5 methods with a value have it negative, though they share that assumption.", "range_across_methods_1e-10_m3_C": 2.47, "as_percent_of_their_mean_size": 35.0, "equal_times_give_the_opposite_sign_in": ["LAK"]}, "from_that_mean": {"r²SCAN": {"sign": "as of electrons", "Hall_density_1e22_per_cm3": 0.88, "Hall_density_per_atom": 0.135, "Hall_mobility_for_each_nm_of_path_cm2_V_s": 2.28}, "PBEsol": {"sign": "as of electrons", "Hall_density_1e22_per_cm3": 0.812, "Hall_density_per_atom": 0.125, "Hall_mobility_for_each_nm_of_path_cm2_V_s": 2.39}, "HSE06": {"sign": "as of electrons", "Hall_density_1e22_per_cm3": 0.788, "Hall_density_per_atom": 0.121, "Hall_mobility_for_each_nm_of_path_cm2_V_s": 2.53}, "r²SCAN with spin–orbit coupling": {"sign": "as of electrons", "Hall_density_1e22_per_cm3": 0.882, "Hall_density_per_atom": 0.136, "Hall_mobility_for_each_nm_of_path_cm2_V_s": 2.27}}, "by_band_in_r²SCAN_for_equal_paths": {"about": "The bands near the Fermi level, upwards in energy, but for those with next to no part. Two that a screw axis sticks together on a face of the zone count as one.", "bands": [{"percent_of_the_conductivity": 0.0, "part_of_the_mean_Hall_coefficient_1e-10_m3_C": 0.029}, {"percent_of_the_conductivity": 13.6, "part_of_the_mean_Hall_coefficient_1e-10_m3_C": 2.93}, {"percent_of_the_conductivity": 27.2, "part_of_the_mean_Hall_coefficient_1e-10_m3_C": 3.76}, {"percent_of_the_conductivity": 58.5, "part_of_the_mean_Hall_coefficient_1e-10_m3_C": -13.2}, {"percent_of_the_conductivity": 0.7, "part_of_the_mean_Hall_coefficient_1e-10_m3_C": -0.61}]}, "magnetoresistance": {"about": "The rise of the resistivity in a field, in % and to no finer than 0.001, for equal paths. It depends only on the field times the path. A mean is over fields and currents along x, y and z. These values have no lab check.", "transverse_mean": {"r²SCAN": {"100 T nm": 2.5, "1000 T nm": 76.0}, "PBEsol": {"100 T nm": 2.4, "1000 T nm": 73.0}, "LAK": {"100 T nm": 2.6, "1000 T nm": 76.0}, "HSE06": {"100 T nm": 2.5, "1000 T nm": 78.0}, "r²SCAN with spin–orbit coupling": {"100 T nm": 2.4, "1000 T nm": 75.0}}, "longitudinal_mean": {"r²SCAN": {"100 T nm": 0.9, "1000 T nm": 14.0}, "PBEsol": {"100 T nm": 0.82, "1000 T nm": 12.0}, "LAK": {"100 T nm": 0.93, "1000 T nm": 15.0}, "HSE06": {"100 T nm": 0.89, "1000 T nm": 13.0}, "r²SCAN with spin–orbit coupling": {"100 T nm": 0.9, "1000 T nm": 14.0}}, "in_r²SCAN_at_100_T_nm": {"field along x": {"current along x": 0.97, "current along y": 2.2, "current along z": 3.4}, "field along y": {"current along x": 2.2, "current along y": 0.97, "current along z": 3.4}, "field along z": {"current along x": 1.9, "current along y": 1.9, "current along z": 0.75}}}, "Fermi_surface": {"r²SCAN": {"rho_lambda_1e-16_ohm_m2": {"along a": 32.0, "along c": 29.4, "mean": 31.1}, "mean_speed_1e5_m_s": 2.87, "ballistic_conductance_1e15_S_m2": {"(0001)": 0.237, "(10-10)": 0.232, "(11-20)": 0.228, "(10-11)": 0.248}}, "PBEsol": {"rho_lambda_1e-16_ohm_m2": {"along a": 32.6, "along c": 31.2, "mean": 32.1}, "mean_speed_1e5_m_s": 2.63, "ballistic_conductance_1e15_S_m2": {"(0001)": 0.226, "(10-10)": 0.226, "(11-20)": 0.224, "(10-11)": 0.238}}, "LAK": {"rho_lambda_1e-16_ohm_m2": {"along a": 31.6, "along c": 28.1, "mean": 30.4}, "mean_speed_1e5_m_s": 2.91, "ballistic_conductance_1e15_S_m2": {"(0001)": 0.246, "(10-10)": 0.235, "(11-20)": 0.23, "(10-11)": 0.256}}, "HSE06": {"rho_lambda_1e-16_ohm_m2": {"along a": 32.6, "along c": 29.1, "mean": 31.3}, "mean_speed_1e5_m_s": 3.41, "ballistic_conductance_1e15_S_m2": {"(0001)": 0.235, "(10-10)": 0.227, "(11-20)": 0.226, "(10-11)": 0.248}}, "r²SCAN with spin–orbit coupling": {"rho_lambda_1e-16_ohm_m2": {"along a": 32.1, "along c": 29.6, "mean": 31.2}, "mean_speed_1e5_m_s": 2.85, "ballistic_conductance_1e15_S_m2": {"(0001)": 0.236, "(10-10)": 0.231, "(11-20)": 0.227, "(10-11)": 0.247}}}, "at_0_K": {"Hall_coefficient_1e-10_m3_C": {"r²SCAN": {"equal_mean_free_paths": {"field along a": -11.7, "field along c": -9.12, "mean": -10.9}, "equal_relaxation_times": {"field along a": -3.79, "field along c": 0.354, "mean": -2.41}}}, "largest_change_of_a_component_with_finer_meshes_and_sheets_in_r²SCAN": {"equal_mean_free_paths": {"1e-10_m3_C": 0.018, "percent_of_the_largest_component": 0.2}, "equal_relaxation_times": {"1e-10_m3_C": 0.012, "percent_of_the_largest_component": 0.3}}}, "copper_calculated_likewise": {"Hall_coefficient_at_295_K_1e-10_m3_C": {"with_the_phonons'_scattering": {"r²SCAN": -0.399, "PBEsol": -0.389, "RPBE": -0.477}, "equal_mean_free_paths": {"r²SCAN": -0.357, "PBEsol": -0.358, "LAK": -0.35, "HSE06": -0.375}, "equal_relaxation_times": {"r²SCAN": -0.452, "PBEsol": -0.453, "LAK": -0.444, "HSE06": -0.472}}, "transverse_magnetoresistance_at_100_T_nm_percent": {"r²SCAN": 0.027, "PBEsol": 0.027, "LAK": 0.027, "HSE06": 0.028}}, "structure_in_r²SCAN": {"conventional_cell": {"lengths_A": [6.3317, 6.3317, 3.9871], "angles_deg": [90.0, 90.0, 120.0]}, "primitive_vectors_A": [[6.3317, 0.0, 0.0], [-3.1658, 5.4834, 0.0], [0.0, 0.0, 3.9871]], "fractional_sites": [["Zr", 0.4101, 0.0, 0.0], ["Zr", 0.0, 0.4101, 0.0], ["Zr", 0.5899, 0.5899, 0.0], ["Cu", 0.0, 0.0, 0.0], ["Cu", 0.7539, 0.0, 0.5], ["Cu", 0.0, 0.7539, 0.5], ["Cu", 0.2461, 0.2461, 0.5], ["Si", 0.3333, 0.6667, 0.5], ["Si", 0.6667, 0.3333, 0.5]]}, "notes_on_the_results": {"doubts": ["For a field along at least one axis, the Hall coefficient's sign depends on the scattering."]}, "run_times": ["r²SCAN relaxation of the crystal, with a search for lower electronic states, in our DFT code (9 atoms): 61 s on 32 vCPUs (AMD EPYC).", "r²SCAN Fermi sheets at 295 K, with their orbits in a magnetic field, in our DFT code (9 atoms): 337 s on 16 vCPUs (Intel Xeon).", "r²SCAN Fermi sheets at 0 K, with their orbits in a magnetic field, in our DFT code, 2 runs (9 atoms): 29 to 37 s each on 16 vCPUs (AMD EPYC, Intel Xeon).", "PBEsol Fermi sheets at 295 K, with their orbits in a magnetic field, in our DFT code (9 atoms): 72 s on 16 vCPUs (AMD EPYC 9R45).", "LAK Fermi sheets at 295 K, with their orbits in a magnetic field, in our DFT code (9 atoms): 158 s on 16 vCPUs (Intel Xeon).", "HSE06 Fermi sheets at 295 K, with their orbits in a magnetic field, in our DFT code (9 atoms): 355 s on 16 vCPUs (Intel Xeon).", "r²SCAN with spin–orbit coupling Fermi sheets at 295 K, with their orbits in a magnetic field, in our DFT code, in which at least one calculation stopped for want of memory: 160 s on 16 vCPUs (AMD EPYC 9755).", "r²SCAN with spin–orbit coupling Fermi sheets at 295 K, with their orbits in a magnetic field, in our DFT code (9 atoms): 76 s on 16 vCPUs (AMD EPYC).", "r²SCAN with spin–orbit coupling Fermi sheets at 295 K, for the sum over their triangles, in our DFT code (9 atoms): 411 s on 16 vCPUs (AMD EPYC)."]}